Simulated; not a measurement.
{"formula": "MgMnS2", "space_group": "R3m", "property": "orbital make-up of the electronic states", "method": {"name": "r²SCAN, with Löwdin's projections of the states", "program": "our DFT code", "known_error": "In our tests on 61 crystals, our DFT code and VASP agreed within 0.05 eV on a centre and 1 point on a share nine times in ten, but another choice of orbitals often changes a share by 10 to 60% of itself, and typically moves a centre by 0.1 eV, or by 0.3 for an early metal's d and 0.7 for a metal's p."}, "notes": ["Our DFT code projects the states on free atoms' orbitals, made orthogonal by Löwdin's method, and our own script averages over energy, so counts and shares are approximate.", "A shell's centre is the mean energy of the middle 80% of its filled states, over all its element's atoms, and its marks are the means around their 10% and 90% points. Its count includes its share of the bonds, so a formally empty shell has one too.", "Energies are from the valence-band top, and states are counted down to −12 eV, or −17 for S 3p. A shell may have gaps between its marks, so its centre is a mean and needn't be a level. Weight in a distant band can pull a mark far out, and the centre too.", "The shares of the highest filled and the lowest empty state are means over any states that are degenerate with them. Those within 0.3 eV can differ, since a flatter band nearby can outweigh that state.", "The rest of the states lies in shells that aren't named, such as most elements' outer s, or in no orbital, as between the atoms. Most metals' empty p shells aren't projected on, so their neighbours' counts and shares take in part of that weight.", "The remaining notes are on the crystal's structure and ground state.", "r²SCAN can choose the wrong magnetic order, or give one to a crystal that really has none."], "caution": "The crystal's structure or ground state is in some doubt; see the notes after the results.", "structure": {"cell": {"a": 3.968, "c": 19.458}, "sites": [["Mg", "3a", 0, 0, 0], ["Mn", "3a", 0, 0, 0.5], ["S", "3a", 0, 0, 0.3757], ["S", "3a", 0, 0, 0.8737]], "relaxed_in": "r²SCAN", "starting_structure": "a calculated one from the Alexandria database"}, "values": {"filled_shells": {"Mn 3d": {"electrons_per_atom": 5.3, "centre_eV": -2.26, "lower_mark_eV": -3.8, "upper_mark_eV": -0.5}, "S 3p": {"electrons_per_atom": 5.3, "centre_eV": -2.59, "lower_mark_eV": -4.0, "upper_mark_eV": -0.8}}, "shares_within_0.3_eV_of_the_valence_band_top_percent": {"S 3p": 55, "Mn 3d": 41, "the rest": 4}, "shares_within_0.3_eV_of_the_conduction_band_bottom_percent": {"Mn 3d": 73, "S 3p": 3, "the rest": 23}, "shares_of_the_highest_filled_state_percent": {"S 3p": 58, "Mn 3d": 38, "the rest": 3}, "shares_of_the_lowest_empty_state_percent": {"Mn 3d": 59, "S 3p": 3, "the rest": 38}}, "ground_state": {"method": "r²SCAN", "program": "our DFT code", "energy_above_hull_meV_per_atom": 27, "magnetic_order": "antiferromagnetic"}, "notes_on_the_results": {"notes": ["The remaining notes are on the crystal's structure and ground state.", "A non-collinear magnetic order, of which none was calculated, is likely to be lower.", "In its magnetic order, a distortion shifts atoms by up to 0.02 Å, which is averaged out in the structure that is given.", "Without a U, the gap in r²SCAN of a compound with moments on an open d shell can be several times too narrow."]}, "run_times": {"this_property": ["Our DFT code, r²SCAN single point with density of states (16 atoms, 4×4×4 k-mesh, 567-point k-mesh for the density of states, spin-polarised): 84 s on 16 vCPUs (AMD EPYC)."]}}